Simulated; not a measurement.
{"formula": "KMgF3", "space_group": "Pm-3m", "property": "relaxed structure and ground state", "method": {"name": "optB88-vdW", "program": "VASP 6.6.1", "in_general": "The crystal is relaxed with density functional theory in VASP, a plane-wave PAW code, using optB88-vdW, a nonlocal van der Waals functional, with spin. DFT starts from a learned potential's guess (PET-MAD or PET-OMat) where that lies near the starting structure, and from the starting structure too where the guess goes far. A few collinear magnetic orders are tried wherever a moment survives, and the relaxation keeps the starting symmetry unless such an order lowers it. All this is at 0 K, for perfectly ordered crystals, without zero-point energy, spin–orbit coupling or a Hubbard U. VASP gives the energies, forces and stresses, and our own optimiser moves the atoms and the cell, with the stress corrected for the finite cutoff."}, "structure": {"cell": {"a": 4.005}, "sites": [["K", "1a", 0, 0, 0], ["Mg", "1b", 0.5, 0.5, 0.5], ["F", "3c", 0, 0.5, 0.5]], "relaxed_in": "optB88-vdW", "starting_structure": "a measured one from the Crystallography Open Database", "before_relaxation": {"space_group": "Pm-3m", "cell": {"a": 3.99}, "sites": [["K", "1a", 0, 0, 0], ["Mg", "1b", 0.5, 0.5, 0.5], ["F", "3c", 0, 0.5, 0.5]]}}, "values": {"volume_Å3_per_atom": 12.85, "density_g_per_cm3": 3.11, "formation_energy_eV_per_atom": -3.556, "band_gap_eV": 7.3, "least_direct_gap_eV": 7.61, "magnetic_order": "none"}, "measured": ["Measured at an unlisted temperature: a = 3.990 Å (Chakhmouradian et al., Physics and Chemistry of Minerals, 2001; COD 9006966). The relaxed volume is 1.1% larger."], "notes_on_the_results": {"notes": ["Relaxed KMgF₃: space group Pm-3m, 5 atoms in the primitive cell, 12.85 Å³ per atom, 3.11 g/cm³", "Neighbours: K has 12 F at 2.83 Å [KF₁₂ cuboctahedron]. Mg has 6 F at 2.00 Å [MgF₆ octahedron]. F has 2 Mg at 2.00 Å (180° apart) and 4 K at 2.83 Å. The shortest K–Mg distance is 3.47 Å.", "Formation energy: −3.556 eV per atom, from bcc K (space group Im-3m), hcp Mg (space group P6_3/mmc) and F₂ molecules.", "Magnetism: no moments survive from a start with parallel spins.", "Band gap (optB88-vdW): 7.30 eV, indirect, from R to Γ. The least direct gap is 7.61 eV, at Γ."]}, "run_times": {"this_calculation": ["VASP, optB88-vdW single point, 2 runs (5 atoms): 13 s (5×5×5 k-mesh, spin-polarised, light settings) and 25 s (500 k-points) on 16 vCPUs.", "The learned potential PET-OMat, finite-difference Hessian to precondition DFT's relaxation (5 atoms): 9 s on 4 vCPUs (Intel Xeon).", "VASP, optB88-vdW relaxation (5 atoms, 5×5×5 k-mesh, 3 steps): 22 s on 16 vCPUs (Intel Xeon).", "VASP, optB88-vdW single point with band energies (5 atoms, 128 k-points, bands at 49 k-points): 28 s on 16 vCPUs (AMD EPYC).", "Together these used 24 vCPU-minutes."]}}